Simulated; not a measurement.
{"formula": "PtGeSe4", "space_group": "C2/m", "property": "band gap", "method": {"name": "HSE06, without phonons or spin–orbit coupling, but for the values that name the coupling", "program": "dft", "known_error": "In our tests on nine compounds of Pd, Pt or Ir without moments, none an oxide, fluoride or chloride, HSE06 missed the measured gap by 0.3 eV on average, either way."}, "notes": ["The change that spin–orbit coupling makes to the gap is from HSE06 made self-consistent with it.", "Coordinates of k are in the reciprocal axes of the conventional cell."], "values": {"band_gap_eV": 0.99, "gap_type": "indirect", "valence_top_at": "Γ", "conduction_bottom_at": "zone-boundary point k = (0.5, 0.5, −0.5)", "least_direct_gap_eV": 1.31, "least_direct_gap_at": "Γ", "band_gap_with_spin_orbit_eV": 0.93, "least_direct_gap_with_spin_orbit_eV": 1.25}, "structure": {"cell": {"a": 11.787, "b": 3.66, "c": 6.29, "beta": 100.46}, "sites": [["Pt", "2a", 0, 0, 0], ["Ge", "2d", 0, 0.5, 0.5], ["Se", "4i", 0.124, 0, 0.3679], ["Se", "4i", 0.382, 0, 0.1223]], "relaxed_in": "r²SCAN+rVV10", "starting_structure": "a calculated one from the Alexandria database"}, "ground_state": {"method": "r²SCAN+rVV10", "program": "dft", "energy_above_hull_meV_per_atom": 0, "band_gap_eV": 0.71, "band_gap_with_spin_orbit_eV": 0.66, "magnetic_order": "none"}, "run_times": {"this_property": ["HSE06 single point with band energies, 2 runs (6 atoms): 13 s (36 k-points, bands at 1 k-point) and 2.0 min (128 k-points, bands at 5 k-points) on 16 vCPUs (AMD EPYC).", "HSE06 single point (6 atoms, 128 k-points): 27 s on 16 vCPUs (AMD EPYC).", "HSE06+SOC single point with band energies (6 atoms, 36 k-points, bands at 1 k-point): 81 s on 16 vCPUs (AMD EPYC).", "Together these used 64 vCPU-minutes."]}}